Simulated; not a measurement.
{"formula": "K3NpV2Se6", "space_group": "C2/m", "property": "Bader charges", "method": {"name": "r²SCAN+rVV10, with Bader's analysis of the density", "program": "our DFT code", "known_error": "In our tests on over 100 crystals, our DFT code's and VASP's mean charges of an element differed by 0.01 e in the median, and by about 0.3 e at most, in perchlorates, where our DFT code's match a calculation with all the electrons."}, "notes": ["A Bader charge is not an oxidation state: in a salt it's usually smaller, and in an alloy it also counts how the atoms share the space.", "Our own script averages the atoms' charges, and gives any maximum of the density on a bond between two like atoms of a non-metal or metalloid to those atoms.", "Electrons between the atoms, as in an electride, count as an atom's unless the density has a maximum there.", "The values leave out spin–orbit coupling.", "The remaining notes are on the crystal's structure and ground state.", "A partly filled 5f shell has several states in r²SCAN, and a calculation can end in one that is up to 0.1 eV per atom above the lowest, with another gap and another ranking of the magnetic orders.", "The ground state's moments on neptunium are the spins alone, without the orbital moments that spin–orbit coupling brings. The real moments on neptunium, and their order, may be quite different, or they may vanish.", "Without a U, r²SCAN+rVV10 can turn an insulating sulfide or selenide with moments into a metal, as r²SCAN did GaV₄S₈ in our tests, though most such metals had no gap in HSE06 either.", "r²SCAN+rVV10 can give a metal moments that are too large, or that the real one lacks, and can choose the wrong order."], "caution": "The crystal's structure or ground state is in some doubt; see the notes after the results.", "values": {"mean_charges_e": {"K": 0.78, "Np": 1.86, "V": 1.37, "Se": -1.16}, "mean_basin_volumes_Å3": {"K": 20.8, "Np": 20.4, "V": 11.7, "Se": 33.1}}, "structure": {"cell": {"a": 6.863, "b": 11.888, "c": 7.827, "beta": 107.09}, "sites": [["K", "2a", 0, 0, 0], ["K", "4g", 0, 0.3378, 0], ["Np", "2d", 0, 0.5, 0.5], ["V", "4h", 0, 0.1671, 0.5], ["Se", "4i", 0.2108, 0, 0.6924], ["Se", "8j", 0.2416, 0.3234, 0.6943]], "relaxed_in": "r²SCAN+rVV10", "starting_structure": "a calculated one from the Alexandria database"}, "ground_state": {"method": "r²SCAN+rVV10", "program": "our DFT code", "energy_above_hull_meV_per_atom": 6, "magnetic_order": "ferromagnetic", "kind_of_order_is_decided_in_this_method": false}, "notes_on_the_results": {"notes": ["The remaining notes are on the crystal's structure and ground state.", "The magnetic order is undecided, since the lowest states are too close to rank with confidence.", "The ground state's Fermi level lies about 0.1 eV below a gap of about 0.7 eV, with 1 hole between them for every 12 atoms. r²SCAN puts the filled 5f levels of neptunium too high and the empty ones too low, which can close a gap, and then makes its magnetic order unreliable."]}, "run_times": {"this_property": ["Our DFT code, r²SCAN+rVV10 single point with Bader charges (12 atoms, 294 k-points, spin-polarised): 50 s on 16 vCPUs (AMD EPYC)."]}}